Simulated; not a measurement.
{"formula": "Ba3AlN3", "space_group": "P2_1/c", "property": "Bader charges", "method": {"name": "r²SCAN, with Bader's analysis of the density", "program": "our DFT code", "known_error": "In our tests on over 100 crystals, our DFT code's and VASP's mean charges of an element differed by 0.01 e in the median, and by about 0.3 e at most, in perchlorates, where our DFT code's match a calculation with all the electrons."}, "notes": ["Sites are numbered by element in the order of the structure's list, and are given only where an element's atoms differ by 0.05 e or more.", "A Bader charge is not an oxidation state: in a salt it's usually smaller, and in an alloy it also counts how the atoms share the space.", "Our own script averages the atoms' charges, and gives any maximum of the density on a bond between two like atoms of a non-metal or metalloid to those atoms.", "The remaining notes are on the crystal's structure and ground state.", "The gap in r²SCAN is typically 20 to 30% too narrow, by our tests."], "caution": "The crystal's structure or ground state is in some doubt; see the notes after the results.", "structure": {"cell": {"a": 7.757, "b": 6.687, "c": 10.675, "beta": 95.62}, "sites": [["Ba", "4e", 0.0371, 0.1402, 0.1577], ["Ba", "4e", 0.3438, 0.1808, 0.9387], ["Ba", "4e", 0.3694, 0.679, 0.7948], ["Al", "4e", 0.1467, 0.5828, 0.0656], ["N", "4e", 0.1025, 0.0507, 0.4052], ["N", "4e", 0.238, 0.6502, 0.5461], ["N", "4e", 0.2902, 0.054, 0.6976]], "relaxed_in": "r²SCAN", "starting_structure": "a calculated one from the Alexandria database"}, "values": {"mean_charges_e": {"Ba": 1.28, "Al": 2.41, "N": -2.09}, "charges_of_unlike_sites_e": {"N1": -2.18, "N2": -2.04, "N3": -2.03}, "mean_basin_volumes_Å3": {"Ba": 25.1, "Al": 4.3, "N": 19.4}}, "ground_state": {"method": "r²SCAN", "program": "our DFT code", "energy_above_hull_meV_per_atom": 57, "magnetic_order": "none"}, "notes_on_the_results": {"notes": ["The remaining notes are on the crystal's structure and ground state.", "Learned potentials relaxed some other structures of this formula and put them higher, and DFT didn't calculate them, so one may still be lower."]}, "run_times": {"this_property": ["Our DFT code, r²SCAN single point with Bader charges (28 atoms, 72 k-points): 18 s on 16 vCPUs (AMD EPYC)."]}}